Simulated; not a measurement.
{"formula": "LiTaO3", "space_group": "R3c", "property": "a dopant's or impurity's charge states, levels and formation energy", "of": {"defect": "V on Ta's site"}, "series": ["Guests on Ta's site in LiTaO3 (R3c)", "V on Ta's site in different crystals"], "results": {"r²SCAN": {"method": {"name": "r²SCAN supercell at one k-point, searched from several starting structures in PBEsol, corrected for its size, and set against HSE06's band edges, with the energies of the states that are stable or nearly so from a larger supercell of 190 atoms", "program": "VASP 6.6.1 for the supercells and the alignment of the band edges, and our DFT code for the host's permittivities, gap in HSE06 and competing phases, with our own scripts for the search, the relaxations and the size correction", "known_error": "As it's run here, against 45 measured levels of 3d metals on a site (19 in Si or Ge), this method was 0.21 eV off on average, or 17% of the gap (101% at worst), and mostly too high, where guessing mid-gap is 24% off. Any that it didn't find in the gap (8) count as at its edge. That missed our pass mark, since it often mistook the change from one guest to another. As it's run here, 30 levels of 3d metals were 0.19 eV from measured ones on average, or 22% of their mean depth, and mostly too high. Any that it didn't find in the gap (1) count as at its edge. The tests of the method as it's run here weren't blind: the calculation, and our rules for which values count, were refined after results on those cases had been seen, though nothing was fitted to them. With earlier builds and no larger supercell, a blind test passed our mark on 28 levels of Ti to Cu, nearly all in tetrahedral semiconductors, whose depths were 0.18 eV from measured ones on average (21% of the mean depth), though both in gaps of over 3.5 eV were 0.8 eV too high. Formation energies were checked only for 8 interstitial 3d metals in Si, and were 0.43 eV (16%) from measured ones on average, and mostly too low.", "formation_energies": "They are VASP's, all lowered by 0.09 eV, which is our DFT code's difference from it on single points at a charge of 0, each with its own elements. That is because VASP's PAW files here are lighter. At a charge of +4 the shifted energy still lies about 0.19 eV above our DFT code's."}, "values": {"host_band_gap_in_HSE06_eV": 5.44, "stable_charges": [4, 3, 2, 0, -1, -2, -3], "transition_levels": [{"charges": "+4/+3", "above_valence_band_eV": 0.94, "below_conduction_band_eV": 4.5}, {"charges": "+3/+2", "above_valence_band_eV": 1.09, "below_conduction_band_eV": 4.34}, {"charges": "+2/0", "above_valence_band_eV": 1.14, "below_conduction_band_eV": 4.3}, {"charges": "0/-1", "above_valence_band_eV": 3.32, "below_conduction_band_eV": 2.12}, {"charges": "-1/-2", "above_valence_band_eV": 3.72, "below_conduction_band_eV": 1.72}, {"charges": "-2/-3", "above_valence_band_eV": 4.69, "below_conduction_band_eV": 0.74}], "formation_energy_with_fermi_level_at_valence_band_top_eV": {"+4": -3.65, "+3": -2.7, "+2": -1.61, "0": 0.67, "-1": 3.99, "-2": 7.71, "-3": 12.4, "-4": 18.0}, "formation_energy_with_fermi_level_in_mid_gap_eV": 0.67, "growth_for_these_energies": {"favours_the_defect": "most", "chemical_potentials_from_elements_at_0_K_eV": {"V": -6.2, "Ta": -8.15}, "in_equilibrium_with": ["solid Li₃VO₄ from the Materials Project", "solid TaVO₅ from the Materials Project"]}, "unpaired_electrons": {"+4": 0, "+3": 1, "+2": 0, "0": 0, "-1": 1, "-2": 2, "-3": 3}, "capture_of_a_carrier": {"charge_before": -1, "captures": "hole", "zero_phonon_line_eV": 3.32, "relaxation_energy_eV": 1.07, "mean_phonon_energy_meV": 76, "huang_rhys_factor": 14.0, "classical_barrier_to_nonradiative_capture_eV": 1.18, "emission_peak_if_radiative_eV": 2.25, "emission_width_at_300_K_eV": 0.71}, "further_charges_may_be_stable": true}, "bader_charges": {"method": "Bader's partition of r²SCAN's density in our DFT code, on VASP's structures and spins, in units of e. They are usually much smaller than formal charges.", "by_the_cell's_charge": {"+4": {"guest": 2.3, "atom_that_it_replaces": 3.05, "nearest_neighbours": [{"element": "O", "count": 5, "mean_charge": -0.8, "in_the_perfect_crystal": -1.32}]}, "+3": {"guest": 2.32, "atom_that_it_replaces": 3.05, "nearest_neighbours": [{"element": "O", "count": 5, "mean_charge": -0.97, "in_the_perfect_crystal": -1.32}]}, "+2": {"guest": 2.34, "atom_that_it_replaces": 3.05, "nearest_neighbours": [{"element": "O", "count": 4, "mean_charge": -1.0, "in_the_perfect_crystal": -1.32}]}, "0": {"guest": 2.37, "atom_that_it_replaces": 3.05, "nearest_neighbours": [{"element": "O", "count": 6, "mean_charge": -1.2, "in_the_perfect_crystal": -1.32}]}, "−1": {"guest": 2.22, "atom_that_it_replaces": 3.05, "nearest_neighbours": [{"element": "O", "count": 6, "mean_charge": -1.27, "in_the_perfect_crystal": -1.32}]}, "−2": {"guest": 1.98, "atom_that_it_replaces": 3.05, "nearest_neighbours": [{"element": "O", "count": 6, "mean_charge": -1.31, "in_the_perfect_crystal": -1.32}]}, "−3": {"guest": 1.71, "atom_that_it_replaces": 3.05, "nearest_neighbours": [{"element": "O", "count": 6, "mean_charge": -1.32, "in_the_perfect_crystal": -1.32}]}}}, "second_code": {"method": "Our DFT code repeated the stable states in r²SCAN as single points on VASP's structures and spins, with its own PAW files and its own energies of the elements. It then searched each for a lower electronic state, with the spin free and the atoms held. The structures, the band edges, any change in a larger supercell and any hydrogen-like estimate are taken from the first calculation, so those aren't checked.", "levels_above_valence_band": {"(+4/+3)": {"VASP_eV": 0.94, "dft_eV": 0.96, "difference_as_percent_of_the_gap": 0.4}, "(+3/+2)": {"VASP_eV": 1.09, "dft_eV": 1.18, "difference_as_percent_of_the_gap": 1.6}, "(+2/0)": {"VASP_eV": 1.14, "dft_eV": 1.18, "difference_as_percent_of_the_gap": 0.8}, "(0/−1)": {"VASP_eV": 3.32, "dft_eV": 3.36, "difference_as_percent_of_the_gap": 0.7}, "(−1/−2)": {"VASP_eV": 3.72, "dft_eV": 3.75, "difference_as_percent_of_the_gap": 0.6}, "(−2/−3)": {"VASP_eV": 4.69, "dft_eV": 4.74, "difference_as_percent_of_the_gap": 0.9}}, "formation_energy_from_the_elements_in_mid_gap": {"VASP_eV": 2.71, "dft_eV": 2.62, "difference_as_percent": -3.2}, "search_by_charge": {"+4": "It found no state more than 0.05 eV lower.", "+3": "It found no state more than 0.05 eV lower.", "+2": "It found no state more than 0.05 eV lower.", "0": "It found no state more than 0.05 eV lower.", "−1": "It found no state more than 0.05 eV lower.", "−2": "It found no state more than 0.05 eV lower.", "−3": "It found no state more than 0.05 eV lower."}}, "g0w0": {"method": "Our DFT code ran G₀W₀ from r²SCAN, without spin–orbit coupling, on the host's own cell, with a k-mesh of 3×3×3, and on the defect's closed shells, with the supercell's 80 sites and one k-point. A closed shell's quasiparticle gives the level with the atoms held, and our own code corrects that for the cell's size, taking its charge as a point. VASP's energy of the relaxation that follows is added where an electron leaves, and subtracted where one arrives. A level that takes several electrons at once is the mean of its steps. These levels weren't converged in the cell's size or checked against measurements, and a d or f level can depend strongly on the functional from which G₀W₀ starts.", "host's_gap_eV": 5.8, "levels": {"(+4/+3)": {"r²SCAN's_level_as_percent_of_HSE06's_gap": 17, "G₀W₀'s_level_above_its_valence_band_eV": 0.9, "as_percent_of_its_gap": 16, "steps": [{"from_charge": 4, "to_charge": 3, "G₀W₀'s_level_with_the_atoms_held_eV": 4.15, "r²SCAN's_relaxation_energy_eV": 3.06, "change_in_a_larger_supercell_eV": -0.19}]}, "(+3/+2)": {"r²SCAN's_level_as_percent_of_HSE06's_gap": 20, "G₀W₀'s_level_above_its_valence_band_eV": 0.85, "as_percent_of_its_gap": 15, "steps": [{"from_charge": 2, "to_charge": 3, "G₀W₀'s_level_with_the_atoms_held_eV": 0.13, "r²SCAN's_relaxation_energy_eV": 0.7, "change_in_a_larger_supercell_eV": 0.03}]}, "(0/−1)": {"r²SCAN's_level_as_percent_of_HSE06's_gap": 61, "G₀W₀'s_level_above_its_valence_band_eV": 3.3, "as_percent_of_its_gap": 57, "steps": [{"from_charge": 0, "to_charge": -1, "G₀W₀'s_level_with_the_atoms_held_eV": 4.43, "r²SCAN's_relaxation_energy_eV": 1.15, "change_in_a_larger_supercell_eV": 0.03}]}}}}, "HSE06": {"method": {"name": "HSE06 supercell at one k-point, with the atoms relaxed from where r²SCAN left them after a search in PBEsol, and corrected for its size, with r²SCAN's changes of energy in a larger supercell of 190 atoms", "program": "Our DFT code, after the semilocal runs in VASP 6.6.1, with our own scripts for the search, the relaxations and the size correction", "known_error": "As it's run here, against 45 measured levels of 3d metals on a site (19 in Si or Ge), this method was 0.18 eV off on average, or 16% of the gap (101% at worst), where guessing mid-gap is 24% off. Any that it didn't find in the gap (7) count as at its edge. That missed our pass mark, since it often mistook the change from one guest to another. As it's run here, 30 levels of 3d metals were 0.18 eV from measured ones on average, or 21% of their mean depth. Any that it didn't find in the gap (5) count as at its edge. The tests of the method as it's run here weren't blind: the calculation, and our rules for which values count, were refined after results on those cases had been seen, though nothing was fitted to them."}, "values": {"host_band_gap_eV": 5.43, "stable_charges": [4, 3, 2, 0, -1, -2, -3], "further_charges_may_be_stable": true, "transition_levels": [{"charges": "+4/+3", "above_valence_band_eV": 1.18, "below_conduction_band_eV": 4.25}, {"charges": "+3/+2", "above_valence_band_eV": 1.25, "below_conduction_band_eV": 4.17}, {"charges": "+2/0", "above_valence_band_eV": 1.32, "below_conduction_band_eV": 4.1}, {"charges": "0/-1", "above_valence_band_eV": 2.93, "below_conduction_band_eV": 2.5}, {"charges": "-1/-2", "above_valence_band_eV": 3.44, "below_conduction_band_eV": 1.98}, {"charges": "-2/-3", "above_valence_band_eV": 4.82, "below_conduction_band_eV": 0.61}], "capture_of_a_carrier": {"charge_before": -1, "captures": "hole", "zero_phonon_line_eV": 2.93, "relaxation_energy_eV": 1.26, "mean_phonon_energy_meV": 75, "huang_rhys_factor": 16.7, "classical_barrier_to_nonradiative_capture_eV": 0.55, "emission_peak_if_radiative_eV": 1.67, "emission_width_at_300_K_eV": 0.77}}}, "DD-RSH-CAM": {"method": {"name": "DD-RSH-CAM supercell at one k-point, with the atoms relaxed from where r²SCAN left them after a search in PBEsol, and corrected for its size, with r²SCAN's changes of energy in a larger supercell of 190 atoms", "program": "Our DFT code, after the semilocal runs in VASP 6.6.1, with our own scripts for the search, the relaxations and the size correction", "known_error": "As it's run here, against 42 measured levels of 3d metals on a site (19 in Si or Ge), this method was 0.23 eV off on average, or 19% of the gap (89% at worst), where guessing mid-gap is 24% off. Any that it didn't find in the gap (7) count as at its edge. That missed our pass mark, since it often mistook the change from one guest to another. It gave no value for 3 more. As it's run here, 27 levels of 3d metals were 0.44 eV from measured ones on average, or 51% of their mean depth. We count that as a miss. Any that it didn't find in the gap (7) count as at its edge. It gave no value for 3 more, which may be the harder ones. The tests of the method as it's run here weren't blind: the calculation, and our rules for which values count, were refined after results on those cases had been seen, though nothing was fitted to them."}, "values": {"stable_charges": null, "transition_levels": null}}}, "formation_energy_from_the_elements_in_mid_gap": {"about": "The guest comes from its element at 0 K, and any atom that it replaces returns to its own, so no compound limits their chemical potentials. The Fermi level is in the middle of HSE06's gap, and each method has its own lowest charge there. The elements have r²SCAN's structures and magnetic orders in each method, but for weak moments and moves worth under 0.05 eV, and any change that r²SCAN found in a larger supercell is added in each. Unless it's noted otherwise, the r²SCAN and rev-vdW-DF2 values are VASP's, shifted by our DFT code's difference from it on single points in r²SCAN. The HSE06 value comes from the same code and supercells as its levels, with no dispersion forces. The rev-vdW-DF2 value comes from single points in VASP on r²SCAN's structures and spins, at each charge within 0.5 eV of the lowest in r²SCAN. HSE06's and rev-vdW-DF2's formation energies haven't been checked against measurements. HSE06's value rests on elemental Ta and V, and a hybrid is poorly suited to a metal with partly filled d bands.", "r²SCAN": {"program": "VASP, shifted towards our DFT code", "charge": 0, "energy_eV": 2.62}, "HSE06": {"program": "our DFT code", "charge": 0, "energy_eV": 2.69, "by_charge_with_fermi_level_at_valence_band_top_eV": {"+4": -2.39, "+3": -1.22, "+2": 0.04, "0": 2.69, "−1": 5.61, "−2": 9.06, "−3": 13.87}}, "rev-vdW-DF2": {"program": "VASP, shifted towards our DFT code", "charge": 0, "energy_eV": 2.38}, "agreement": {"on_the_sign": "they agree", "spread_eV": 0.31, "spread_as_percent_of_the_mean_size": 12}}, "explaining_quantities": {"about": "These are for the first supercell, and the charges that came out stable, except those whose energy is only an estimate. Each functional relaxes from the last one's structure, and stops once it's predicted to gain under 8 meV more (16 in r²SCAN, after its first step), so distances may be a few hundredths of an Å off its own minimum, or still the last one's. One k-point can split bonds that should be equal, by as much as 6% for a soft centre in a narrow gap, and so a splitting of that size doesn't show a real distortion. A guest's move off its site may be false too. Orbitals are Kohn–Sham ones at the supercell's one k-point, which misses the band edges, and count from that functional's own valence-band top with no correction for the cell's charge, so they aren't transition levels. The nearest atoms needn't all be bonded.", "host_band_edges_on_r²SCAN's_structure_with_the_mean_potentials_aligned": {"r²SCAN": {"valence_band_top_eV": 0.0, "conduction_band_bottom_eV": 4.33}, "HSE06": {"valence_band_top_eV": -0.72, "conduction_band_bottom_eV": 4.71}}, "host_static_permittivity_in_r²SCAN_principal_values": [34.2, 39.5, 39.5], "r²SCAN": {"moments_and_shares": "within VASP's atomic spheres", "nearest_atoms_of_the_replaced_atom_Å": {"O": [1.92, 1.92, 1.92, 2.06, 2.07, 2.07]}, "by_charge": {"+4": {"nearest_atoms_Å": {"O": [1.67, 1.75, 1.94, 2.0, 2.42]}, "guest_off_its_site_Å": 0.64, "largest_move_of_a_host_atom_Å": 1.49, "the_cell's_moment_μB": 0, "highest_filled_orbital": {"eV": 0.01, "percent_on_the_guest": 0}, "lowest_empty_orbital": {"eV": 3.01, "percent_on_the_guest": 75}}, "+3": {"nearest_atoms_Å": {"O": [1.72, 1.72, 1.73, 1.99, 2.04, 2.17]}, "guest_off_its_site_Å": 0.59, "largest_move_of_a_host_atom_Å": 1.07, "the_cell's_moment_μB": 1, "moment_on_the_guest_μB": -0.03, "highest_filled_orbital": {"eV": 0.02, "percent_on_the_guest": 0}, "lowest_empty_orbital": {"eV": 1.25, "percent_on_the_guest": 1}}, "+2": {"nearest_atoms_Å": {"O": [1.72, 1.73, 1.79, 1.89, 2.1, 2.14]}, "guest_off_its_site_Å": 0.33, "largest_move_of_a_host_atom_Å": 1.01, "the_cell's_moment_μB": 0, "highest_filled_orbital": {"eV": 0.34, "percent_on_the_guest": 0}, "lowest_empty_orbital": {"eV": 3.02, "percent_on_the_guest": 76}}, "0": {"no_atom_moved_in_this_functional": true, "nearest_atoms_Å": {"O": [1.75, 1.75, 1.76, 2.09, 2.09, 2.09]}, "guest_off_its_site_Å": 0.12, "largest_move_of_a_host_atom_Å": 0.15, "the_cell's_moment_μB": 0, "highest_filled_orbital": {"eV": -0.01, "percent_on_the_guest": 0}, "lowest_empty_orbital": {"eV": 3.0, "percent_on_the_guest": 76}}, "-1": {"nearest_atoms_Å": {"O": [1.77, 1.91, 1.92, 2.04, 2.05, 2.07]}, "guest_off_its_site_Å": 0.06, "largest_move_of_a_host_atom_Å": 0.16, "the_cell's_moment_μB": 1, "moment_on_the_guest_μB": 0.95, "highest_filled_orbital": {"eV": 2.17, "percent_on_the_guest": 77}, "lowest_empty_orbital": {"eV": 3.13, "percent_on_the_guest": 79}}, "-2": {"nearest_atoms_Å": {"O": [1.94, 1.96, 2.01, 2.04, 2.05, 2.06]}, "guest_off_its_site_Å": 0.04, "largest_move_of_a_host_atom_Å": 0.15, "the_cell's_moment_μB": 2, "moment_on_the_guest_μB": 1.77, "highest_filled_orbital": {"eV": 2.81, "percent_on_the_guest": 82}, "lowest_empty_orbital": {"eV": 3.76, "percent_on_the_guest": 80}}, "-3": {"nearest_atoms_Å": {"O": [2.03, 2.04, 2.05, 2.05, 2.06, 2.06]}, "guest_off_its_site_Å": 0.09, "largest_move_of_a_host_atom_Å": 0.17, "the_cell's_moment_μB": 3, "moment_on_the_guest_μB": 2.31, "highest_filled_orbital": {"eV": 3.94, "percent_on_the_guest": 77}, "lowest_empty_orbital": {"eV": 4.33, "percent_on_the_guest": 1}}}}, "HSE06": {"moments_and_shares": "Hirshfeld's and Voronoi's, in our DFT code", "nearest_atoms_of_the_replaced_atom_Å": {"O": [1.91, 1.91, 1.91, 2.06, 2.06, 2.07]}, "by_charge": {"+4": {"nearest_atoms_Å": {"O": [1.68, 1.73, 1.92, 2.0, 2.42]}, "guest_off_its_site_Å": 0.65, "largest_move_of_a_host_atom_Å": 1.52, "the_cell's_moment_μB": 0, "highest_filled_orbital": {"eV": 0.01, "percent_on_the_guest": 0}, "lowest_empty_orbital": {"eV": 4.38, "percent_on_the_guest": 64}}, "+3": {"nearest_atoms_Å": {"O": [1.7, 1.71, 1.99, 2.05, 2.17]}, "guest_off_its_site_Å": 0.6, "largest_move_of_a_host_atom_Å": 1.08, "the_cell's_moment_μB": 1, "moment_on_the_guest_μB": -0.01, "highest_filled_orbital": {"eV": 0.01, "percent_on_the_guest": 0}, "lowest_empty_orbital": {"eV": 2.87, "percent_on_the_guest": 2}}, "+2": {"nearest_atoms_Å": {"O": [1.78, 1.87, 2.08, 2.18]}, "guest_off_its_site_Å": 0.36, "largest_move_of_a_host_atom_Å": 1.04, "the_cell's_moment_μB": 0, "highest_filled_orbital": {"eV": 0.34, "percent_on_the_guest": 0}, "lowest_empty_orbital": {"eV": 4.46, "percent_on_the_guest": 66}}, "0": {"nearest_atoms_Å": {"O": [1.71, 1.72, 1.72, 2.1, 2.1, 2.11]}, "guest_off_its_site_Å": 0.13, "largest_move_of_a_host_atom_Å": 0.16, "the_cell's_moment_μB": 0, "highest_filled_orbital": {"eV": 0.0, "percent_on_the_guest": 0}, "lowest_empty_orbital": {"eV": 4.49, "percent_on_the_guest": 65}}, "-1": {"nearest_atoms_Å": {"O": [1.74, 1.91, 1.91, 2.03, 2.05, 2.07]}, "guest_off_its_site_Å": 0.07, "largest_move_of_a_host_atom_Å": 0.17, "the_cell's_moment_μB": 1, "moment_on_the_guest_μB": 0.93, "highest_filled_orbital": {"eV": 1.45, "percent_on_the_guest": 60}, "lowest_empty_orbital": {"eV": 4.69, "percent_on_the_guest": 68}}, "-2": {"nearest_atoms_Å": {"O": [1.97, 1.97, 1.99, 2.05, 2.06, 2.06]}, "guest_off_its_site_Å": 0.05, "largest_move_of_a_host_atom_Å": 0.14, "the_cell's_moment_μB": 2, "moment_on_the_guest_μB": 1.77, "highest_filled_orbital": {"eV": 2.2, "percent_on_the_guest": 71}, "lowest_empty_orbital": {"eV": 5.42, "percent_on_the_guest": 53}}, "-3": {"nearest_atoms_Å": {"O": [2.06, 2.07, 2.07, 2.08, 2.08, 2.09]}, "guest_off_its_site_Å": 0.1, "largest_move_of_a_host_atom_Å": 0.17, "the_cell's_moment_μB": 3, "moment_on_the_guest_μB": 2.49, "highest_filled_orbital": {"eV": 4.07, "percent_on_the_guest": 75}, "lowest_empty_orbital": {"eV": 5.48, "percent_on_the_guest": 0}}, "-4": {"is_settled": false, "nearest_atoms_Å": {"O": [2.07, 2.07, 2.07, 2.08, 2.08, 2.09]}, "guest_off_its_site_Å": 0.09, "largest_move_of_a_host_atom_Å": 0.17, "the_cell's_moment_μB": 4, "moment_on_the_guest_μB": 2.5, "highest_filled_orbital": {"eV": 4.83, "percent_on_the_guest": 0}, "lowest_empty_orbital": {"eV": 5.54, "percent_on_the_guest": 0}}}}, "DD-RSH-CAM": {"moments_and_shares": "Hirshfeld's and Voronoi's, in our DFT code", "nearest_atoms_of_the_replaced_atom_Å": {"O": [1.9, 1.9, 1.91, 2.06, 2.06, 2.06]}, "by_charge": {"+4": {"is_settled": false, "nearest_atoms_Å": {"O": [1.72, 1.89, 1.99, 2.43]}, "guest_off_its_site_Å": 0.65, "largest_move_of_a_host_atom_Å": 1.55, "the_cell's_moment_μB": 0, "highest_filled_orbital": {"eV": 0.03, "percent_on_the_guest": 0}, "lowest_empty_orbital": {"eV": 5.78, "percent_on_the_guest": 62}}, "+3": {"is_settled": false, "nearest_atoms_Å": {"O": [1.68, 1.98, 2.04, 2.17]}, "guest_off_its_site_Å": 0.61, "largest_move_of_a_host_atom_Å": 1.1, "the_cell's_moment_μB": 1, "moment_on_the_guest_μB": -0.01, "highest_filled_orbital": {"eV": 0.03, "percent_on_the_guest": 0}, "lowest_empty_orbital": {"eV": 4.65, "percent_on_the_guest": 5}}, "0": {"is_settled": false, "nearest_atoms_Å": {"O": [1.7, 1.7, 1.7, 2.11, 2.11, 2.12]}, "guest_off_its_site_Å": 0.14, "largest_move_of_a_host_atom_Å": 0.18, "the_cell's_moment_μB": 0, "highest_filled_orbital": {"eV": 0.01, "percent_on_the_guest": 0}, "lowest_empty_orbital": {"eV": 5.82, "percent_on_the_guest": 66}}, "-1": {"is_settled": false, "nearest_atoms_Å": {"O": [1.73, 1.9, 1.9, 2.03, 2.04, 2.06]}, "guest_off_its_site_Å": 0.07, "largest_move_of_a_host_atom_Å": 0.17, "the_cell's_moment_μB": 1, "moment_on_the_guest_μB": 0.95, "highest_filled_orbital": {"eV": 0.54, "percent_on_the_guest": 36}, "lowest_empty_orbital": {"eV": 6.12, "percent_on_the_guest": 64}}, "-2": {"is_settled": false, "nearest_atoms_Å": {"O": [1.98, 1.98, 1.98, 2.06, 2.06, 2.06]}, "guest_off_its_site_Å": 0.04, "largest_move_of_a_host_atom_Å": 0.15, "the_cell's_moment_μB": 2, "moment_on_the_guest_μB": 1.81, "highest_filled_orbital": {"eV": 1.22, "percent_on_the_guest": 57}, "lowest_empty_orbital": {"eV": 6.64, "percent_on_the_guest": 0}}, "-3": {"is_settled": false, "nearest_atoms_Å": {"O": [2.09, 2.1, 2.1, 2.11, 2.11, 2.11]}, "guest_off_its_site_Å": 0.08, "largest_move_of_a_host_atom_Å": 0.21, "the_cell's_moment_μB": 3, "moment_on_the_guest_μB": 2.62, "highest_filled_orbital": {"eV": 3.57, "percent_on_the_guest": 79}, "lowest_empty_orbital": {"eV": 6.61, "percent_on_the_guest": 0}}, "-4": {"is_settled": false, "nearest_atoms_Å": {"O": [2.09, 2.1, 2.1, 2.11, 2.12, 2.12]}, "guest_off_its_site_Å": 0.09, "largest_move_of_a_host_atom_Å": 0.2, "the_cell's_moment_μB": 4, "moment_on_the_guest_μB": 2.62, "highest_filled_orbital": {"eV": 5.35, "percent_on_the_guest": 0}, "lowest_empty_orbital": {"eV": 6.67, "percent_on_the_guest": 0}}}}}, "structure": {"host": {"relaxed_in": "r²SCAN", "relaxed_by": "our DFT code", "cell": {"a": 5.137, "c": 13.801}, "sites": [["Li", "6a", 0, 0, 0], ["Ta", "6a", 0, 0, 0.2171], ["O", "18b", 0.0471, 0.3436, 0.286]], "starting_structure": "a measured one from the Crystallography Open Database"}, "defect_in_r²SCAN": {"supercell_vectors_Å": [[5.137, -8.898, 0.0], [-5.137, -8.898, 0.0], [-5.137, -2.966, -9.201]], "the_16_nearest_atoms_from_the_guest_by_charge_Å": {"+4": [["O", -0.55, 0.99, 1.23], ["O", 1.01, 0.96, -0.96], ["O", -1.41, -0.4, -0.95], ["O", 1.27, -1.01, 1.06], ["O", 0.35, -1.93, 0.39], ["O", 0.92, -2.03, -0.95], ["Li", 0.14, 2.72, -0.4], ["O", -1.75, 2.43, -1.03], ["Li", -2.52, -2.03, -0.5], ["Li", -2.45, 0.92, 1.98], ["Ta", -2.44, 0.99, -2.06], ["O", 1.73, 2.67, 1.29], ["Li", 2.88, -2.06, -0.44], ["Ta", 2.77, 0.96, -2.05], ["Li", 0.12, -0.56, -3.55], ["Li", 2.78, 1.13, 2.05]], "+3": [["O", -0.46, 1.13, 1.22], ["O", -1.46, -0.21, -0.89], ["O", 1.03, 1.02, -0.95], ["O", 0.19, -1.36, 1.44], ["O", 0.76, -1.65, -0.93], ["O", 1.38, -0.76, 1.49], ["Li", 0.16, 2.78, -0.24], ["Li", 0.19, -0.38, -2.93], ["Li", -2.55, -1.89, -0.34], ["O", -1.77, 2.65, -0.91], ["Li", 2.71, -1.88, -0.35], ["Li", -2.39, 1.11, 2.04], ["Ta", -2.49, 1.22, -1.96], ["O", -0.86, 1.28, -3.21], ["Ta", 2.82, 1.14, -1.92], ["O", 1.74, 2.82, 1.39]], "+2": [["O", -0.82, 1.14, 0.99], ["O", 1.41, -0.35, 0.93], ["O", 0.73, 1.0, -1.3], ["O", -0.6, -1.78, 0.18], ["O", 0.25, -1.81, -1.03], ["O", -1.67, 0.0, -1.33], ["Li", -0.22, 2.79, -0.71], ["Li", -0.27, -0.21, -3.03], ["Li", 2.43, -1.78, -0.58], ["Li", 2.42, 1.28, 1.67], ["Li", -2.66, -1.68, -0.75], ["O", 1.34, 2.87, 0.97], ["Li", -2.78, 1.2, 1.63], ["Ta", 2.41, 1.21, -2.31], ["Ta", -0.18, 2.73, 2.33], ["O", 3.37, -0.11, -1.3]], "0": [["O", -0.95, -1.23, 0.81], ["O", -0.59, 1.44, 0.81], ["O", 1.54, -0.21, 0.81], ["O", -1.52, 0.19, -1.42], ["O", 0.6, -1.41, -1.42], ["O", 0.93, 1.23, -1.42], ["Li", 0.0, 0.0, -2.95], ["Li", -2.51, -1.45, -0.81], ["Li", 0.01, 2.9, -0.81], ["Li", 2.51, -1.46, -0.81], ["Li", 0.01, -2.96, 1.48], ["Li", 2.56, 1.49, 1.49], ["Li", -2.57, 1.47, 1.49], ["O", 1.93, -2.92, 0.83], ["O", 1.57, 3.13, 0.84], ["O", -3.49, -0.21, 0.84]], "-1": [["O", 1.5, -0.22, 0.9], ["O", -0.68, 1.53, 0.94], ["O", -1.09, -1.27, 0.95], ["O", 0.89, 1.25, -1.34], ["O", 0.54, -1.46, -1.34], ["O", -1.57, 0.19, -1.33], ["Li", -0.04, -0.01, -2.85], ["Li", 2.45, -1.45, -0.72], ["Li", -0.06, 2.88, -0.68], ["Li", -2.53, -1.45, -0.68], ["Li", 2.49, 1.48, 1.56], ["Li", -0.07, -2.92, 1.53], ["Li", -2.59, 1.45, 1.55], ["O", 1.86, -2.92, 0.92], ["O", 1.52, 3.13, 0.94], ["Ta", -0.08, 2.91, 2.23]], "-2": [["O", 1.65, -0.23, 1.01], ["O", -1.07, -1.29, 1.02], ["O", -0.64, 1.59, 1.05], ["O", 0.93, 1.27, -1.3], ["O", -1.58, 0.22, -1.3], ["O", 0.6, -1.48, -1.3], ["Li", -0.02, 0.01, -2.8], ["Li", 2.47, -1.41, -0.62], ["Li", -2.48, -1.43, -0.64], ["Li", -0.04, 2.87, -0.62], ["Li", -0.02, -2.9, 1.58], ["Li", 2.51, 1.48, 1.6], ["Li", -2.54, 1.48, 1.61], ["O", 1.9, -2.93, 1.0], ["O", 1.57, 3.15, 1.01], ["Ta", 2.5, -1.41, 2.28]], "-3": [["O", -0.63, 1.59, 1.1], ["O", -1.07, -1.34, 1.1], ["O", 1.71, -0.25, 1.09], ["O", 0.62, -1.49, -1.26], ["O", 0.97, 1.29, -1.27], ["O", -1.61, 0.19, -1.27], ["Li", 0.0, 0.0, -2.73], ["Li", 2.47, -1.4, -0.56], ["Li", -2.45, -1.45, -0.57], ["Li", -0.02, 2.85, -0.57], ["Li", 0.0, -2.9, 1.63], ["Li", -2.51, 1.46, 1.64], ["Li", 2.52, 1.46, 1.63], ["O", 1.92, -2.94, 1.06], ["O", 1.59, 3.14, 1.06], ["O", -3.51, -0.18, 1.07]]}}}, "notes": {"on all the methods": ["Charges from +4 to −4 were calculated, in a supercell of 80 atoms whose images lie 10.3 Å apart. There, at one mean-value k-point, away from Γ, VASP relaxed 133 defect structures with PBEsol, and then, with r²SCAN, the best at each charge that the defect held. A relaxation stops, often at its first step in the second functional, once it is predicted to gain under 4 meV more in the first or 8 meV in the second (16 after its first step), and that gain is counted. One that runs out of steps may have up to 50 meV left. The size correction (after Kumagai and Oba) uses a static permittivity of 34 to 39 by axis. Of the structures in PBEsol, 64 began from random distortions, at charges of +4, +3, +2, 0, −1, −2, −3 and −4, and 46 of these came to no usable end. Where PBEsol left other forms near the best there, the lowest few were relaxed in r²SCAN too. Last, three in PBEsol began from the best structure of a nearby charge. That stage found no clearly lower state that is counted. Since the first supercell's size can decide between close structures, two more of them, at a charge of +3, were relaxed in r²SCAN in a larger one too. For the charge +3 such a structure lies 0.14 eV (3% of HSE06's gap) below the earlier choice there, and 0.03 eV above it in the first supercell. It takes that one's place in both cells. A structure that was replaced didn't go on to the hybrids, in which it could be the lower.", "An electron that might trap itself beside it wasn't sought.", "Every value leaves out spin–orbit coupling, which in r²SCAN narrows the host's gap by 0.12 eV (3%).", "The host was relaxed with its symmetry kept. On a coarser k-mesh that both codes took, VASP's gap with the supercell's PAW files differs from our DFT code's in HSE06 by −0.098 eV (−1.8%), and in DD-RSH-CAM by −0.198 eV (−3.0%). The conduction-band bottom is set by our DFT code's gap, so depths below it from VASP's cells would change by as much against VASP's own.", "DD-RSH-CAM's share of exact exchange comes from the electronic permittivity in r²SCAN, and wasn't made self-consistent. Fitted to the screening in the random-phase approximation on r²SCAN's bands, its inverse range is 1.42 Å⁻¹.", "The search can still miss a lower structure. In 91 settled defects of a random sample, twelve further random starting structures at each charge that they held lowered the least energy at some Fermi level by over 0.1 eV in 11, in r²SCAN's first supercell. The median of those falls was 0.4 eV (17% of the gap), and the largest 1.9 eV. Counting unstable charges too, 27 of 424 states fell by over 0.1 eV. This record's values include no such further random structures.", "To scale any error here, 0.1 eV is 1.8% of this crystal's gap in HSE06. The tests and other runs of ours that the methods' notes cite mostly used earlier builds of the programs."], "on r²SCAN": ["Aligned by the mean electrostatic potential, HSE06's valence-band top lies 0.72 eV below r²SCAN's, and its conduction-band bottom 0.38 eV above r²SCAN's, whose gap is 4.33 eV with the supercell's settings. Unless it is said below, a deep level stays put while those edges move, so its depth changes by that edge's shift.", "With r²SCAN, VASP also relaxed the states that are stable or nearly so in a larger supercell, of 190 atoms whose images lie 13.7 Å apart, and corrected them likewise. That changed their energies by +0.16 eV at +4, −0.03 eV at +3, 0.00 eV at +2, −0.15 eV at +1, −0.01 eV at +1 with the hole trapped, −0.01 eV at 0, +0.02 eV at −1, +0.03 eV at −2, −0.11 eV at −3 and +0.04 eV at −4. The results include those changes, while the structures and the relaxation that follows a capture are the first cell's. Any other charge takes the change of the nearest one that was repeated without a trapped carrier, or of that one's earlier structure where the larger cell chose another. Counting from the valence-band top, and with the structures that the larger cell chose, the first cell alone gave (+4/+2) at 1.10 eV; (+2/0) at 1.14 eV; (0/−1) at 3.30 eV; (−1/−2) at 3.71 eV; (−2/−3) at 4.83 eV. A still larger cell might move (+4/+3) and (−2/−3) by up to as much again, either way.", "The level (+2/0) takes more than one electron at once (negative U), and there the charge +1 lies 0.21 eV higher with its hole self-trapped (and its self-interaction taken out).", "At a charge of 0, it has 6 O at 1.75 to 2.09 Å, where Ta had 6 O at 1.91 to 2.07 Å. At a charge of −1, with one unpaired electron and 87% of the atoms' spin on one V, it has 6 O at 1.77 to 2.07 Å, where Ta had 6 O at 1.91 to 2.07 Å. At a charge of +2, it has 6 O at 1.72 to 2.14 Å, where Ta had 6 O at 1.91 to 2.07 Å, and lies 0.3 Å off the site, and one O atom has moved 1.0 Å off its site, and two O have formed a bond of 1.49 Å. At a charge of −2, with two unpaired electrons and 91% of the atoms' spin on one V, it has 6 O at 1.94 to 2.06 Å, where Ta had 6 O at 1.91 to 2.07 Å. At a charge of −3, with three unpaired electrons and 79% of the atoms' spin on one V, it has 6 O at 2.03 to 2.06 Å, where Ta had 6 O at 1.91 to 2.07 Å.", "At a charge of −1 the defect can capture a hole from the valence-band top, which frees 3.32 eV. The atoms then move, by 2.6 amu^½ Å in mass-weighted distance, and give 1.07 eV to phonons, so the emission peaks at 2.25 eV. Of that relaxation, 0.36 eV is the correction for the cell's size, mostly for the ions' polarisation beyond it. The motion and its forces are only those within the cell. By the forces that set off that motion, the phonons' mean energy is 76 meV, and so the Huang–Rhys factor is 14. That makes the band 0.67 eV wide at half its height in the cold, and 0.71 eV at 300 K. The two states' parabolas cross 1.2 eV up, which is the classical barrier to capture without light. Any error in HSE06's gap passes into these energies. Stiff modes rule the phonons' mean energy, so the Huang–Rhys factor is a lower bound. This isn't the light of a transition within V's own d or f shells, which wasn't calculated. The hole is taken from its band's edge, though by this method it first traps itself in this crystal, by 0.79 eV, which would lower the zero-phonon line by as much. In our tests of an earlier version of this method in GaN, emission peaks were 0.15 to 0.9 eV too low, or 4 to 26% of its gap.", "Where V has a partly filled d or f shell, its levels are less sure, since r²SCAN misplaces such a shell.", "With the Fermi level at the valence-band top, the formation energy is −0.26 eV at a charge of +1. By these runs that charge is never stable.", "O₂ is taken as no richer than at 1000 K and 1 bar, and all else is at 0 K. With the Fermi level less than 0.91 eV above the valence-band top, or less than 1.58 eV below the conduction-band bottom, its energy is below zero, so it would form until it had pushed the Fermi level back.", "At a charge of −4, where it isn't stable, the last carriers may be the band's own, which only so small a cell holds near the defect. By this method, but for the move of the valence-band top to HSE06's, the last hole at a charge of +4, +3 and +2 is bound hardly more deeply, if at all, than one that traps itself in the perfect crystal, which gains 0.79 eV with its self-interaction avoided. So it may belong or pass to the host, and those charges may not be stable. The charge +3 is stable by only 0.08 eV, which is within this method's error, so it may not be stable at all. Its structure at a charge of +4 and +3 isn't described here, and may differ by bonds that are broken or made. In such a compound of Ta, HSE06's gap may be too wide as well as too narrow, and the levels' depths err with it. The edges' error also passes into the formation energies of charged states, and of those with a shallow or localised carrier.", "The search didn't go past a charge of +4, at which two O are bonded to each other. Such a state can often take a further hole, so a higher charge may be stable.", "At a charge of +4, +3 or +2, some of the holes are in a bond between the host's own O atoms. In r²SCAN the lowest such bond that we found in the perfect crystal, calculated likewise, has its own level (+2/0) 0.78 eV above the valence-band top. To move two of the defect's holes into one far away would cost 0.48 eV at +4, 0.89 eV at +3 and 0.72 eV at +2. The perfect crystal wasn't tried with several such bonds, which may attract each other, so a level at which a second one forms may still be the host's.", "The chemical potentials rest on energies at 0 K in r²SCAN, by our DFT code, of the elements, the host and any competing phases, each relaxed within its symmetry and searched for lower magnetic states in small cells. Those phases were picked from lists of known and predicted crystals by earlier calculations and learned potentials' estimates, so one may have been missed. Unmeasured cells that seem to be only the host with a little of the guest weren't counted.", "The formation energy depends only on the difference between the two chemical potentials, and other pairs may give the same.", "This V has no valence electron left to give once the defect's charge is 0, so at +2 the further holes are on the host's atoms.", "Only the nearest neighbours are listed, so longer bonds may be left out."], "on HSE06": ["Our DFT code then relaxed the perfect cell and ten of the defect's structures in HSE06, on the same lattice. The perfect cell's atoms moved by up to 0.02 Å, which gained 0.08 eV, and the defect's structures were given the same moves beforehand. The valence-band top and the gap of 5.43 eV are HSE06's by our DFT code for the crystal's own cell, whose atoms were relaxed likewise, but on a k-mesh and with its symmetry kept. That narrowed the gap by 0.01 eV.", "A carrier is widely spread in the hybrid. Such an electron's level is less sure, and for interstitial 3d metals in Si has come out too shallow. The levels beside a charge of −4 aren't settled.", "A charge of −4 isn't counted, since its last carriers are probably the band's own, which only so small a cell holds near the defect.", "At each structure's end our DFT code searched for a lower electronic state, with the net spin free. The atoms were held in that search, so it can miss a state that is lower only once they have moved. For the states that count it found none more than 0.03 eV lower.", "With r²SCAN, VASP also relaxed the states that are stable or nearly so in a larger supercell, of 190 atoms whose images lie 13.7 Å apart, and corrected them likewise. That changed their energies by +0.16 eV at +4, −0.03 eV at +3, 0.00 eV at +2, −0.01 eV at +1, −0.01 eV at 0, +0.02 eV at −1, +0.03 eV at −2, −0.11 eV at −3 and +0.04 eV at −4. HSE06 wasn't run in that cell, and its energies at those charges are given the same changes. A still larger cell might move a level by up to as much again, either way. Any other charge takes the change of the nearest one that was repeated without a trapped carrier, or of that one's earlier structure where the larger cell chose another. Where its own hole is spread and not trapped, that state takes the change of the one without it.", "As the Fermi level rises through the gap, the defect's charge seems to go from +4 to +3, then +2, then 0, then −1, then −2, then −3, then −4. (+4/+3) lies 1.18 eV above the valence-band top and 4.25 eV below the conduction-band bottom. (+3/+2) lies 1.25 eV above the valence-band top and 4.17 eV below the conduction-band bottom. (+2/0) lies 1.32 eV above the valence-band top and 4.10 eV below the conduction-band bottom. It takes more than one electron at once (negative U), and there the charge +1 lies 0.44 eV higher. (0/−1) lies 2.93 eV above the valence-band top and 2.50 eV below the conduction-band bottom. (−1/−2) lies 3.44 eV above the valence-band top and 1.98 eV below the conduction-band bottom. (−2/−3) lies 4.82 eV above the valence-band top and 0.61 eV below the conduction-band bottom. (−3/−4) isn't settled, and came out 5.43 eV above the valence-band top and 0.00 eV below the conduction-band bottom.", "Counting from the valence-band top, the study from r²SCAN's energies, in HSE06's gap of 5.44 eV on r²SCAN's structure, has (+4/+3) at 0.94 eV; (+3/+2) at 1.10 eV; (+2/0) at 1.14 eV; (0/−1) at 3.32 eV; (−1/−2) at 3.72 eV; (−2/−3) at 4.69 eV.", "At a charge of 0, it has 6 O at 1.71 to 2.11 Å, where Ta had 6 O at 1.90 to 2.07 Å. At a charge of −1, with one unpaired electron and 84% of the atoms' spin on one V, it has 6 O at 1.74 to 2.07 Å, where Ta had 6 O at 1.90 to 2.07 Å. At a charge of −2, with two unpaired electrons and 89% of the atoms' spin on one V, it has 6 O at 1.97 to 2.06 Å, where Ta had 6 O at 1.90 to 2.07 Å.", "The defect's own relaxation in HSE06 gained 0.07 eV at +4, 0.06 eV at +3, 0.06 eV at +2, 0.06 eV at +1, 0.04 eV at 0, 0.01 eV at −1, 0.03 eV at −2, 0.10 eV at −3 and 0.11 eV at −4. At a charge of −4 a carrier has a wide orbital, which in so small a cell gains up to 0.16 eV too much by exchange with itself, so it may be bound that much less.", "At a charge of −1 the defect can capture a hole from the valence-band top, which frees 2.93 eV. The atoms then move, by 2.8 amu^½ Å in mass-weighted distance, and give 1.26 eV to phonons, so the emission peaks at 1.67 eV. Of that relaxation, 0.38 eV is the correction for the cell's size, mostly for the ions' polarisation beyond it. The motion and its forces are only those within the cell. By the forces that set off that motion, the phonons' mean energy is 75 meV, and so the Huang–Rhys factor is 17. That makes the band 0.73 eV wide at half its height in the cold, and 0.77 eV at 300 K. The two states' parabolas cross 0.55 eV up, which is the classical barrier to capture without light. Any error in HSE06's gap passes into these energies. Stiff modes rule the phonons' mean energy, so the Huang–Rhys factor is a lower bound. This isn't the light of a transition within V's own d or f shells, which wasn't calculated. This hybrid's light, as it's calculated here, wasn't checked against measurement.", "Where V has a partly filled d or f shell, its levels are less sure, since its starting structures and spins come from semilocal functionals, and a hybrid too can misplace such a shell. That near the conduction-band bottom, and at so high a charge, (−3/−4) may not lie in the gap at all, given the error of the correction for the cell's size.", "The charge +3 is stable by only 0.04 eV, which is within this method's error, so it may not be stable at all. In the study in r²SCAN, but for the move of the valence-band top to HSE06's, the last hole at a charge of +4, +3 and +2 is bound hardly more deeply, if at all, than one that traps itself in the perfect crystal, which gains 0.79 eV with its self-interaction avoided. So it may belong or pass to the host, and those charges may not be stable. In such a compound of Ta, HSE06's gap may be too wide as well as too narrow, and the levels' depths err with it.", "The search can miss holes that are trapped on separate anions, and the hybrid was given a further start for them only where its notes say so, on one choice of atoms. So a state with several holes may lie lower than any here, by some tenths of an eV or more, which would move or add levels on the valence band's side.", "At a charge of +4, +3 or +2, some of the holes are in a bond between the host's own O atoms. In HSE06 the lowest such bond that we found in the perfect crystal, calculated likewise, has its own level (+2/0) 0.88 eV above the valence-band top. To move two of the defect's holes into one far away would cost 0.66 eV at +4, 1.25 eV at +3 and 0.88 eV at +2. The perfect crystal wasn't tried with several such bonds, which may attract each other, so a level at which a second one forms may still be the host's.", "This V has no valence electron left to give once the defect's charge is 0, so at +2 the further holes are on the host's atoms.", "Only the nearest neighbours are listed, so longer bonds may be left out."], "on DD-RSH-CAM": ["Our DFT code then relaxed the perfect cell and ten of the defect's structures in DD-RSH-CAM, on the same lattice. The perfect cell's atoms moved by up to 0.04 Å, which gained 0.30 eV, and the defect's structures were given the same moves beforehand. The valence-band top and the gap of 6.54 eV are DD-RSH-CAM's by our DFT code for the crystal's own cell, whose atoms were relaxed likewise, but on a k-mesh and with its symmetry kept. That narrowed the gap by 0.01 eV. DD-RSH-CAM's share of exact exchange falls from 100% at short range to 22% at long range, which is the inverse of the crystal's electronic permittivity, and is half way between at 0.3 Å. Where a band edge is made of d levels whose shell isn't full, DD-RSH-CAM's gap can be far too wide: by 1 to 3 eV in the monoxides from MnO to NiO (Liu et al., 2020, J. Phys.: Condens. Matter 32, 015502). In our tests it is 0.7 eV too wide in TiO₂, whose shell is empty, and in LiCoO₂, whose cobalt has no moment, it is 6.5 eV where HSE06 gives 4.2.", "At each structure's end our DFT code searched for a lower electronic state, with the net spin free. The atoms were held in that search, so it can miss a state that is lower only once they have moved. For the states that count it found none more than 0.03 eV lower.", "With r²SCAN, VASP also relaxed the states that are stable or nearly so in a larger supercell, of 190 atoms whose images lie 13.7 Å apart, and corrected them likewise. That changed their energies by +0.16 eV at +4, −0.03 eV at +3, 0.00 eV at +2, −0.01 eV at +1, −0.01 eV at 0, +0.02 eV at −1, +0.03 eV at −2, −0.11 eV at −3 and +0.04 eV at −4. DD-RSH-CAM wasn't run in that cell, and its energies at those charges are given the same changes. A still larger cell might move a level by up to as much again, either way. Any other charge takes the change of the nearest one that was repeated without a trapped carrier, or of that one's earlier structure where the larger cell chose another. Where its own hole is spread and not trapped, that state takes the change of the one without it.", "Its levels in DD-RSH-CAM aren't settled, since at a charge of −4 a carrier has a wide orbital, which in so small a cell gains up to 0.4 eV too much by exchange with itself.", "Counting from the valence-band top, the study from r²SCAN's energies, in HSE06's gap of 5.4 eV, has (+4/+3) at 0.94 eV; (+3/+2) at 1.10 eV; (+2/0) at 1.14 eV; (0/−1) at 3.32 eV; (−1/−2) at 3.72 eV; (−2/−3) at 4.69 eV. That puts (+4/+3) 4.50 eV, (+3/+2) 4.34 eV, (+2/0) 4.30 eV, (0/−1) 2.11 eV, (−1/−2) 1.72 eV and (−2/−3) 0.74 eV below HSE06's conduction-band bottom.", "These further numbers aren't settled. By DD-RSH-CAM's own states, at +4, +3, +2, +1, 0, −1, −2, −3 and −4, the metastable (+1/0) lies 1.94 eV above the valence-band top, (+4/+3) lies 1.98 eV above the valence-band top, (+3/0) lies 2.17 eV above the valence-band top, (0/−1) lies 2.98 eV above the valence-band top, (−1/−2) lies 2.92 eV below the conduction-band bottom, (−2/−3) lies 1.01 eV below the conduction-band bottom and (−3/−4) lies 0.29 eV below the conduction-band bottom. The energy of so spread an electron depends on the cell. At its one k-point, the perfect crystal's lowest empty level lies 0.23 eV above the conduction-band bottom, and the electron gains up to 0.41 eV by exchange with itself."]}, "run_times": ["HSE06 single point, with a search for lower states, in our DFT code, 2 runs (80 atoms): 152 to 482 s each on 8 vCPUs (AMD EPYC).", "HSE06 relaxation, with a search for lower states, in our DFT code, 11 runs (80 atoms): 239 to 4,385 s each on 8 vCPUs (AMD EPYC, Intel Xeon).", "HSE06 band edges of the host in our DFT code (10 atoms): 16 s on 16 vCPUs (AMD EPYC).", "HSE06 relaxation of the host's own cell in our DFT code (10 atoms): 72 s on 8 vCPUs (Intel Xeon).", "HSE06 band edges of the host in our DFT code (10 atoms): 183 s on 8 vCPUs (Intel Xeon).", "DD-RSH-CAM single point, with a search for lower states, in our DFT code (80 atoms): 613 s on 8 vCPUs (AMD EPYC).", "DD-RSH-CAM relaxation, with a search for lower states, in our DFT code, 11 runs (80 atoms): 610 to 6,730 s each on 8 vCPUs (AMD EPYC, Intel Xeon).", "DD-RSH-CAM band edges of the host in our DFT code (10 atoms): 32 s on 16 vCPUs (AMD EPYC).", "DD-RSH-CAM relaxation of the host's own cell in our DFT code (10 atoms): 115 s on 8 vCPUs (AMD EPYC).", "DD-RSH-CAM band edges of the host in our DFT code (10 atoms): 120 s on 8 vCPUs (AMD EPYC).", "HSE06 single point of a reference in our DFT code, 2 runs (1 atoms): 21 to 27 s each on 8 vCPUs (AMD EPYC).", "r²SCAN single point, with a search for lower states, in our DFT code, 8 runs (80 atoms): 44 to 217 s each on 8 vCPUs (AMD EPYC, Intel Xeon).", "r²SCAN single point of a reference in our DFT code, 2 runs (1 atoms): 3 to 4 s each on 8 vCPUs (AMD EPYC).", "G₀W₀ of the host in our DFT code (10 atoms): 7 s on 16 vCPUs (AMD EPYC).", "G₀W₀ of a doped supercell in our DFT code, 3 runs (80 atoms): 64 to 69 s each on 16 vCPUs (AMD EPYC, Intel Xeon)."]}